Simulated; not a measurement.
{"formula": "Cs4KPb3F12", "space_group": "Im-3m", "property": "relaxed structure and formation energy", "method": {"name": "r²SCAN", "program": "dft", "known_error": "On oxides and halides in our tests, it missed measured formation enthalpies by 0.07 eV per atom and volumes by 1% on average. Its competing phases and elements may have used any of our builds. Put on one zero, their energies agreed within 0.13 meV per atom in nine of ten, but about one magnetic run in fifty ended in another state."}, "notes": ["A learned potential took the relaxation's first steps, and DFT finished it. No distortion of lower symmetry was looked for, except any that an order of spins or orbitals brings, so the crystal may be unstable against one.", "The values with spin–orbit coupling rest on a further run, with no atom moved. All the others leave it out. In our tests on four compounds of Pb, formation energies lay 0.12 eV per atom below measured enthalpies on average without the coupling, and 0.03 below with it.", "The hull is built from a list of measured and predicted phases of these elements, in the same method. Most of those were relaxed by a learned potential and then loosely by DFT, which in a few left the potential's cell as it was.", "Without spin–orbit coupling, which lowers free atoms of Tl, Pb, Bi and Po, the cohesive energy is too high.", "The states at the Fermi level are averaged over about 0.1 eV.", "A label such as F1 counts that element's sites, in the structure's order.", "The formation energy is relative to bcc Cs, bcc K, fcc Pb and F₂ molecules.", "Our list of phases has no other structure of this formula, so none was compared."], "caution": "Some of these results are doubtful; see the notes after them.", "structure": {"cell": {"a": 9.571}, "sites": [["Cs", "8c", 0.25, 0.25, 0.25], ["K", "2a", 0, 0, 0], ["Pb", "6b", 0, 0.5, 0.5], ["F", "12d", 0.25, 0, 0.5], ["F", "12e", 0.2616, 0, 0]], "relaxed_in": "r²SCAN", "before_relaxation": {"source": "a calculated one from the Alexandria database", "space_group": "Im-3m", "cell": {"a": 9.723}, "sites": [["Cs", "8c", 0.25, 0.25, 0.25], ["K", "2a", 0, 0, 0], ["Pb", "6b", 0, 0.5, 0.5], ["F", "12d", 0.25, 0, 0.5], ["F", "12e", 0.2625, 0, 0]]}}, "values": {"formation_energy_eV_per_atom": -2.691, "energy_above_hull_meV_per_atom": 36, "cohesive_energy_eV_per_atom": 3.82, "band_gap_eV": 0.0, "states_at_fermi_level_per_eV_per_atom": 0.27, "unenhanced_sommerfeld_coefficient_mJ_per_K2_per_mol_of_atoms": 0.64, "density_g_per_cm3": 5.38, "volume_Å3_per_atom": 21.92, "magnetic_order": "none", "formation_energy_with_spin_orbit_eV_per_atom": -2.638, "band_gap_with_spin_orbit_eV": 0.0, "states_at_fermi_level_with_spin_orbit_per_eV_per_atom": 0.27, "dimensions_of_bonding": 3, "is_polar": false, "nearest_neighbours_Å": {"Pb–F": 2.28, "K–F": 2.5, "Cs–F": 3.38}, "neighbours": {"Cs": "12 F (6 at 3.38 and 6 at 3.39 Å) [CsF₁₂ cuboctahedron]", "K": "6 F at 2.50 Å [KF₆ octahedron]", "Pb": "6 F (2 at 2.28 and 4 at 2.39 Å) [PbF₆ octahedron]", "F1": "2 Pb at 2.39 Å (180° apart) and 4 Cs at 3.38 Å", "F2": "1 Pb at 2.28 Å, 1 K at 2.50 Å and 4 Cs at 3.39 Å"}, "lowest_mixture_of_other_formulas": [{"formula": "CsPbF3", "space_group": "Pnma", "share_of_atoms": 0.625, "formation_energy_eV_per_atom": -2.709, "structure_is_by_analogy": true}, {"formula": "Cs2PbF6", "space_group": "P-3m1", "share_of_atoms": 0.225, "formation_energy_eV_per_atom": -2.656, "structure_is_by_analogy": true}, {"formula": "KF", "space_group": "Fm-3m", "share_of_atoms": 0.1, "formation_energy_eV_per_atom": -2.929, "structure_is_from": "the Materials Project"}, {"formula": "CsF", "space_group": "Fm-3m", "share_of_atoms": 0.05, "formation_energy_eV_per_atom": -2.856, "structure_is_from": "the Materials Project"}], "energy_above_that_mixture_meV_per_atom": 36}, "notes_on_the_results": {"notes": ["Through its 6 F, Pb shares corners with 4 Pb (Pb–F–Pb 180°). That count leaves out Cs and K.", "The CsPbF₃ in the mixture lies 12 meV per atom below a measured form, which is in space group Pm-3m (COD 1525673).", "No moments survive from a start with parallel spins.", "Its Fermi level lies about 0.4 eV below a gap of about 3.7 eV, with 1 hole between them for every 20 atoms. A functional without exact exchange, or a high symmetry, can spread out a carrier that the real crystal traps.", "In our runs, under 1% of the halogen-rich crystals that began from a measured structure were metals without moments. So the real crystal may distort, split its valences or take moments, and have a gap, though HSE06 seldom opened one in such a metal's own structure."]}, "run_times": {"relaxation_and_ground_state": ["The learned potential PET-MAD, first guess at the structure, which DFT may not use (20 atoms): 11 s on 4 vCPUs (AMD EPYC).", "r²SCAN single point, 4 runs (20 atoms): from 20 s (4×4×4 k-mesh, light settings) to 40 s (6×6×6 k-mesh) on 4 vCPUs (Intel Xeon), summing to 1.9 min.", "r²SCAN relaxation (20 atoms, 5×5×5 k-mesh, 4 steps): 9 s on 16 vCPUs (Intel Xeon).", "r²SCAN single point with band energies (20 atoms, 5×5×5 k-mesh, bands at 29 k-points): 11 s on 16 vCPUs (Intel Xeon).", "r²SCAN single point with density of states (20 atoms, 4×4×4 k-mesh, 8×8×8 k-mesh for the density of states): 12 s on 16 vCPUs (Intel Xeon).", "r²SCAN+SOC single point with density of states (20 atoms, 4×4×4 k-mesh, 8×8×8 k-mesh for the density of states): 26 s on 16 vCPUs (Intel Xeon).", "Together these used 24 vCPU-minutes."]}}